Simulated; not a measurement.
{"formula": "Mn2Co4GaSi", "space_group": "R-3m", "property": "surface energy and work function", "of": {"face": "(1 1 -2 0)", "termination": "Mn2Co4GaSi, with Mn2Co4GaSi at 1.99 Å beneath it as cut"}, "method": {"name": "r²SCAN on a slab", "program": "dft", "known_error": "In our r²SCAN tests on four faces of Fe and Ni, work functions were 0.25 to 1.0 eV too low, and Fe's mean surface energy matched measurement; other magnets' are untested."}, "notes": ["The slab was started in the crystal's magnetic order, and no other was tried at the face.", "The surface stress is rough: in our test on one face of a metal, it went from 0.8 to 1.9 N/m with the mesh and the thickness.", "The moments are sizes, for each element's outermost atoms, however deep those lie. Each is within a sphere whose radius is about 0.4 of its atom's shortest bond, so a change in that bond at the face changes the value by that alone.", "The cut breaks 17.9 Mn–Co (2.41 to 2.46 Å), 13.4 Co–Co (2.76 to 2.81 Å), 8.9 Co–Ga (2.46 Å), 8.9 Co–Si (2.42 Å), 8.9 Mn–Ga (2.81 Å) and 8.9 Mn–Si (2.82 Å) bonds per nm², for the two new faces together.", "The slab is bare and stoichiometric. A learned potential (PET-OMat) chose its cut and starting positions, from which r²SCAN relaxed it. A reconstruction may have been missed, and no other thickness was tried.", "The remaining notes are on the crystal's structure and ground state.", "r²SCAN can give a metal moments that are too large, or that the real one lacks, and can choose the wrong order."], "structure": {"cell": {"a": 3.977, "c": 19.493}, "sites": [["Mn", "6c", 0, 0, 0.2506], ["Co", "6c", 0, 0, 0.1276], ["Co", "6c", 0, 0, 0.3781], ["Ga", "3a", 0, 0, 0], ["Si", "3b", 0, 0, 0.5]], "relaxed_in": "r²SCAN", "starting_structure": "a guess, made by putting other elements into another crystal's structure, and relaxing or resizing it with learned potentials", "slab": {"atoms": 48, "thickness_A": 11.9, "surface_cell": {"a": 6.89, "b": 6.89, "gamma": 70.5}}}, "values": {"surface_energy_J_per_m2": 2.25, "work_function_eV": 4.77, "tensile_surface_stress_averaged_over_directions_N_per_m": 0.9, "outer_atoms_move_out_from_slab_middle_A": {"Co": 0.04, "Mn": 0.03, "Si": -0.18, "Ga": 0.02}, "moment_within_spheres_of_topmost_atoms_μB": {"Co": 1.44, "Mn": 3.53}, "their_moment_within_spheres_in_the_crystal_μB": {"Co": 0.94, "Mn": 2.97}}, "ground_state": {"method": "r²SCAN", "program": "dft", "energy_above_hull_meV_per_atom": 0, "magnetic_order": "ferromagnetic"}, "run_times": {"this_property": ["The learned potential PET-OMat, first guess at the structure, which DFT may not use (8 atoms): 10 s on 4 vCPUs (AMD EPYC).", "The learned potential PET-OMat, screening and relaxations of candidate slabs, 3 runs (at most 96 atoms): from 29 s (1 face) to 3.2 min (15 faces) on 16 vCPUs, summing to 4.8 min.", "r²SCAN relaxation in a fixed cell, 5 runs (spin-polarised, cell with vacuum): from 17 s (16 atoms, 100 k-points, 5 steps) to 7.0 min (64 atoms, 30 k-points, 8 steps) on 16 vCPUs, summing to 18 min.", "r²SCAN single point, 10 runs (spin-polarised): from 16 s (16 atoms, 196 k-points, cell with vacuum) to 7.2 min (32 atoms, 112 k-points, cell with vacuum) on 16 vCPUs, summing to 21 min.", "Together these used 12 vCPU-hours.", "These runs were for 5 cuts of its faces together."]}}